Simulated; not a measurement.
{"formula": "ScRhCuAu", "space_group": "Pmmm", "property": "optical response and colour of a metal", "method": {"name": "r²SCAN", "program": "dft", "known_error": "In our tests on 21 metals, its reflectance near 633 nm missed the measured one by 4 percentage points in the median, but by 19 to 28 in copper, TiN and AuAl₂, and in an earlier test by 38 in VN."}, "notes": ["The spectrum is that of independent particles, without local fields or spin–orbit coupling. The free electrons' damping isn't calculated, but taken as 0.1 eV. The transitions between bands are smeared by 0.1 eV, and their lifetimes, which would smooth peaks and dips, are left out.", "A reflectance is a flat surface's at normal incidence, and the colour is that of its mirror reflection in daylight. They and ε are means over polarisations. The film is free-standing and has that mean ε, and the sunlight is AM1.5G. The sphere is far smaller than the wavelength, and a value for a range is a mean over photon energy.", "r²SCAN puts the filled d bands of Cu and Au too high, so any transitions from them begin too low, in a true metal by some tenths of an eV.", "The lowest plasmon is taken as the first energy at which ε₁ rises through zero with an ε₂ under 2, or under 5 if that zero is sharp. The strongest peak of energy loss can lie far higher. Over 8 eV ε₁ often grazes zero, so the plasmon can be many eV wide, and another zero could have counted. Its energy hasn't been tested against measurement."], "values": {"unscreened_plasma_energy_of_free_electrons_eV": 3.25, "least_unscreened_plasma_energy_over_polarisations_eV": 3.14, "polarisation_of_plasmon_and_onset": "none, as they are those of the mean ε", "lowest_plasmon_eV": 11.71, "interband_onset_eV": null, "reflectance_percent": {"450 nm": 61, "550 nm": 64, "633 nm": 61, "650 nm": 61}, "permittivity_at_633_nm": {"ε1": 6.0, "ε2": 39}, "interband_ε2": {"0.5 eV": 6.1, "0.75 eV": 12, "1 eV": 21, "1.25 eV": 35, "1.5 eV": 47, "2 eV": 39, "3 eV": 19, "5 eV": 7.2}, "colour_CIELAB": {"L*": 83, "a*": -1, "b*": 1, "C*": 2}, "sunlight_absorbed_by_an_opaque_piece_percent": 40, "daylight_through_a_10_nm_film_percent": 12, "width_of_hyperbolic_range_eV": 0.0, "absorption_of_a_small_sphere_in_water_um2_per_um3": {"400 to 700 nm": 9.8, "700 to 1350 nm": 2.2}, "mean_interband_ε2_from_800_to_2500_nm": 25}, "structure": {"cell": {"a": 3.742, "b": 3.855, "c": 4.219}, "sites": [["Sc", "1a", 0, 0, 0], ["Rh", "1f", 0.5, 0.5, 0], ["Cu", "1g", 0, 0.5, 0.5], ["Au", "1d", 0.5, 0, 0.5]], "relaxed_in": "r²SCAN", "starting_structure": "a calculated one from the Alexandria database"}, "ground_state": {"method": "r²SCAN", "program": "dft", "energy_above_hull_meV_per_atom": 0, "magnetic_order": "none"}, "notes_on_the_results": {"notes": ["The free electrons' plasma energy is 3.25 eV (3.3 along a, 3.3 along b and 3.1 along c). The mean ε₁ first rises through zero at 0.48 eV, but with an ε₂ of 15 that is too damped to count as a plasmon. The lowest zero that is sharp, or has little loss, is the plasmon at 11.71 eV.", "Up to 8 eV, the mean ε₂ of the transitions between bands has local peaks of 48 at 1.6 eV and 4.6 at 7.3 eV. It is already over 1 at 0.3 eV, the lowest energy that is looked at, so no onset is given. A clear window, in which it stays under 1 just above the plasmon, is looked for only where the plasmon lies under 5 eV.", "At 633 nm, depending on the polarisation, it reflects 65% along a, 59% along b and 60% along c, a contrast of 6 points.", "The absorption of a small sphere of it in water has no strong, clear peak between 0.5 and 5 eV, but rises to 75 μm² per μm³ by 5 eV. The sphere's plasmon needs ε₁ near −3.5 and a small ε₂.", "From 6.26 eV to 7.24 eV, ε₁ is negative for one polarisation and positive for another, and that is the widest of several such stretches. But to count as hyperbolic it has to be larger in size than ε₂ in both, and no such range is 0.05 eV wide. Within that stretch it comes nearest at 6.96 eV, where ε is −0.48 + 4.4i along a, −1.7 + 4.3i along b and 0.65 + 4.3i along c."]}, "run_times": {"this_property": ["r²SCAN single point with independent-particle optics (4 atoms, 896 k-points, 30 empty bands): 16 min on 4 vCPUs (AMD EPYC)."]}}